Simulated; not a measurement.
{"formula": "Tb2FeC4", "space_group": "Ibam", "property": "magnetic ground state among collinear orders", "method": {"name": "r²SCAN", "program": "our DFT code", "known_error": "On metals of V to Ni other than oxides and halides in our tests, it told rightly whether a magnet has a net moment or is an antiferromagnet in 82 of 96, made strong magnets' net moments 14% too large on average, and gave moments to 13 of 22 that have no magnetic order. Its competing phases and elements may have used one too. Put on one zero, their energies agreed within 0.13 meV per atom in nine of ten, but about one magnetic run in fifty ended in another state."}, "notes": ["The moments are spins alone, and a site's is that within a sphere whose radius is about 0.4 of its atom's shortest bond.", "Tb is calculated as trivalent, with its 4f electrons held in the core, so their moment and levels are left out. Its PAW file is pslibrary's, regenerated with an added f projector that was set by agreement with VASP.", "r²SCAN puts the magnetic metals Cr, Fe and Co too low in energy beside many of their compounds, so one that has been made can seem unstable, most of all where that element is among its competing phases."], "caution": "Some of these results are doubtful; see the notes after them.", "values": {"magnetic_order_without_4f_moments": "antiferromagnetic", "kind_of_order_is_decided_in_this_method": true, "net_moment_without_4f_moments_μB_per_formula_unit": 0.0, "site_moments_without_4f_moments_μB": {"Fe": [0.6, -0.6]}, "list_of_orders": [{"order": "the ground state's order (spins opposed in none of the Fe–Fe pairs at 2.52 Å and half at 6.11 Å)", "energy_meV_per_magnetic_atom": -4.0}, {"order": "spins opposed in half of the Fe–Fe pairs at 2.52 Å and half at 6.11 Å", "energy_meV_per_magnetic_atom": -2.5}, {"order": "no moments", "energy_meV_per_magnetic_atom": 0}]}, "structure": {"cell": {"a": 7.459, "b": 9.692, "c": 5.031}, "sites": [["Tb", "8j", 0.1585, 0.3558, 0], ["Fe", "4a", 0, 0, 0.25], ["C", "8j", 0.1649, 0.0777, 0], ["C", "8j", 0.1638, 0.6279, 0]], "relaxed_in": "r²SCAN", "starting_structure": "a calculated one from the Materials Project"}, "ground_state": {"method": "r²SCAN", "program": "our DFT code", "energy_above_hull_meV_per_atom": 2}, "notes_on_the_results": {"notes": ["By their coarse meshes of k-points, the list's energies can be several meV off.", "Spins are parallel out to 5.03 Å, and opposed in half of the Fe–Fe pairs at 6.12 Å and in half at 6.61 Å. The spins form alternating (110) layers, 5.9 Å apart. DFT often gives a metal weak moments, outside its 4f shells, that the real one lacks, so this one's may not be real.", "This is the lowest state found from 14 collinear starts. The list's distances and energies, per Fe, are from rougher runs with fewer k-points, on the structure relaxed from parallel spins. With the two compared states relaxed and with the full k-points, this state lies 147 meV per Fe below parallel spins."]}}